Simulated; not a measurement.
{"formula": "BaSr2Ge3O9", "space_group": "P-1", "property": "elastic stiffness", "method": {"name": "r²SCAN, from the stresses under strains of about 1% with the atoms relaxed, at 0 K", "program": "dft", "known_error": "In our tests of r²SCAN on semiconductors and insulators without moments, the bulk modulus was typically 6% from the measured one (167 crystals), and the shear modulus 4%, mostly too high (57)."}, "notes": ["The constants are the independent ones, in Voigt's notation, with x along a and y in the plane of a and b.", "The first three moduli are a polycrystal's, as Hill's means of Reuss's and Voigt's bounds, and they give the sound speeds and the Debye temperature. The hydrostatic bulk modulus is a single crystal's, in the limit of zero pressure. The minimum conductivity is Cahill's estimate of what vibrations alone would carry in the same solid fully disordered, at high temperature, and isn't the crystal's.", "An elastically stable crystal can still have unstable vibrations.", "The remaining notes are on the crystal's structure and ground state.", "The gap in r²SCAN is typically 20 to 30% too narrow, by our tests."], "structure": {"cell": {"a": 7.096, "b": 7.099, "c": 10.084, "alpha": 70.09, "beta": 82.9, "gamma": 76.97}, "sites": [["Ba", "2i", 0.0629, 0.1913, 0.1487], ["Sr", "2i", 0.2653, 0.7451, 0.4965], ["Sr", "2i", 0.433, 0.5642, 0.1699], ["Ge", "2i", 0.0951, 0.3472, 0.7849], ["Ge", "2i", 0.2284, 0.2225, 0.5169], ["Ge", "2i", 0.4412, 0.9821, 0.8024], ["O", "2i", 0.0323, 0.3049, 0.6322], ["O", "2i", 0.1002, 0.599, 0.1056], ["O", "2i", 0.1167, 0.1473, 0.4077], ["O", "2i", 0.2257, 0.0975, 0.884], ["O", "2i", 0.234, 0.5308, 0.7472], ["O", "2i", 0.3515, 0.9864, 0.6408], ["O", "2i", 0.3753, 0.3979, 0.4452], ["O", "2i", 0.3795, 0.8746, 0.239], ["O", "2i", 0.4765, 0.2624, 0.0906]], "relaxed_in": "r²SCAN", "starting_structure": "a calculated one from the Open Quantum Materials Database"}, "values": {"bulk_modulus_GPa": 68.9, "shear_modulus_GPa": 35.0, "young_modulus_GPa": 89.7, "poisson_ratio": 0.28, "elastically_stable": true, "elastic_constants_GPa": {"C11": 123, "C12": 40.3, "C13": 37.5, "C22": 128, "C23": 37.4, "C33": 145, "C44": 29.8, "C55": 25.2, "C66": 34.3, "C14": -2.8, "C15": 5.9, "C16": -4.8, "C24": 3.3, "C25": 0.5, "C26": -3.6, "C34": -0.5, "C35": 8.3, "C36": 0.6, "C45": 0.3, "C46": -0.6, "C56": -4.9}, "density_g_per_cm3": 4.82, "hydrostatic_bulk_modulus_GPa": 68.3, "bulk_modulus_bounds_GPa": [68.3, 69.6], "shear_modulus_bounds_GPa": [33.4, 36.6], "universal_anisotropy_index": 0.5, "bulk_over_shear_modulus": 1.97, "young_moduli_along_x_y_z_GPa": [104, 109, 126], "linear_compressibilities_along_x_y_z_per_TPa": [5.35, 4.87, 4.41], "longitudinal_sound_speed_km_per_s": 4.9, "transverse_sound_speed_km_per_s": 2.69, "mean_sound_speed_km_per_s": 3.0, "debye_temperature_K": 358, "minimum_lattice_thermal_conductivity_W_per_m_K": 0.92}, "ground_state": {"method": "r²SCAN", "program": "dft", "energy_above_hull_meV_per_atom": 0, "magnetic_order": "none"}, "run_times": {"this_property": ["r²SCAN relaxation in a fixed cell for the elastic constants, 13 runs (30 atoms, 48 k-points): from 15 s (3 steps) to 84 s (5 steps) on 16 vCPUs, summing to 11 min."]}}